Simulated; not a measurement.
{"property": "formation energy and charge levels of a defect in a 2D semiconductor or insulator", "host": "monolayer MoS₂ (2H) under 2% biaxial compression", "formula": "MoS2", "defect": "Se on a site of S", "symbol": "Se_S", "series": ["Atoms on a site of S, in monolayer MoS₂ under 2% biaxial compression, with what is put in changing", "Se_S in monolayer MoS₂, with the biaxial strain changing"], "method": "Plane-wave PAW DFT in our DFT code, on a free-standing monolayer that repeats only in its plane, with no symmetry and no vibrations. r²SCAN+rVV10 made 50 rough relaxations in a cell of 48 sites at one k-point, from different sites, remade bonds, random moves and net spins, and from the lowest neutral shapes among 120 relaxations in a learned potential. The search had no starts from the learned potential PET-MAD. In 3,051 other cases its starts gave a neutral form over 0.1 eV (4% of a typical gap) below the other first starts' in 1.0%, and such a form of another defect in 2.4%. That test covered only neutral states. r²SCAN+rVV10 relaxed the lowest few at each charge in the main cell of 108 sites at Γ, and HSE06, which has no dispersion here, relaxed the lowest few of those, and each charge's shape at the next. r²SCAN+rVV10 also tried HSE06's lowest. rev-vdW-DF2 relaxed only r²SCAN+rVV10's lowest, or failing that HSE06's. Each of these three functionals has its own lattice, which is strained and held. Forces were brought under 0.025 eV/Å. The charges from −2 to +2 were tried. The screened hybrid is a single point on HSE06's structure. It is r²SCAN with a share of exact exchange that follows the sheet's calculated screening, from 6% at short range to 100% at long range. Spin–orbit coupling is only in the values that name it, which are single points with any moment along the normal. Each listed charge's lowest state in the main cell was tested by our DFT code's search for lower electronic states. A charged cell is corrected to a lone defect by our own form of the dielectric-slab correction (after Komsa and others, Phys. Rev. X 4, 031044), with r²SCAN+rVV10's static polarisabilities and the far atoms' potentials.", "lab_check_and_known_error": "This kind missed its lab check for levels, sites and ionisation energies, and passed it for the type of doping. The levels were measured by tunnelling in Mo and W dichalcogenides on substrates, while these sheets are free, and are themselves uncertain by 0.1 to 0.35 eV. With spin–orbit shifts added, HSE06's one-electron levels missed 21 measured depths by 0.30 eV on average (14% of the gap, against a mark of 10%), mostly by being shallower, and ordered 87% of clearly different pairs rightly. Its charge transition levels missed 12 by 0.29 eV (15%), the screened hybrid's by 0.27 (14%), and both ordered only 55% rightly. HSE06 had the measured type of doping in 24 of 26 cases, and the site, shape or spin in 10 of 14, some of them measured on thicker crystals, and two hosts' ionisation energies missed by 3% on average. Before doubtful measurements were set aside those were 25 of 29, 10 of 15 and, for three hosts, 6%. No formation energy was checked against a measurement. In r²SCAN+rVV10, and mostly in Mo and W dichalcogenides, a cell about twice as large moved formation energies and levels by 0.02 eV on average (under 1% of the mean energy or gap), though a shallow carrier's can move by 0.2. In that functional VASP repeated 49 formation energies to 0.02 eV on average (0.7% of their mean size), and 99 levels to under 0.01 eV (0.3% of the gap). In 59 cases from across this kind, a search with three times the starts found an HSE06 state that was over 0.1 eV lower (4% of a typical gap) at 10 of 195 charges, by up to 0.85 eV, though at none in a Mo or W dichalcogenide.", "definitions": "A defect counts as named while its guests stay near their sites and no other atom leaves its own by most of a bond. Other defects of the same atoms, such as swaps, weren't searched in full. Charge transition levels are thermodynamic, between the lowest shapes and spins found at each charge, and include the weakly screened energy of charging a sheet in vacuum. Of the band gaps, only the screened hybrid's and G₀W₀'s have that energy too, so a level just beyond another method's edge (a negative depth) can be inside a free sheet's gap. The screened hybrid's depths can be a few tenths of an eV too large, as its gap is mostly wider than G₀W₀'s and lacks spin–orbit coupling. A substrate or a dielectric would narrow the gap, and make donors and acceptors shallower. A carrier spreads over the cell if its mean weight on the outer half of the atoms is over 60% of that on all. A charge that is only such a carrier isn't counted, and a method that doesn't hold a charge has no value for its levels. A defect that is positive at mid-gap acts as a donor, and one that is negative as an acceptor, while a neutral one may still be a deep trap. There two charges are given where a level lies within 0.1 eV, and a neutral defect's spread carrier counts as given up. The screening length is 2π times the in-plane polarisability. One-electron levels are Kohn–Sham eigenvalues above that method's valence band, aligned by the far atoms with no charge correction. They're among the ten bands on either side of the last filled one, less those that spread over the cell. Without spin or spin–orbit coupling each holds two electrons. HSE06's solid reservoirs have r²SCAN+rVV10's cells, which are scaled to its own minimum unless they hold layers, chains or molecules. In a limit that is rich in one of the host's elements, the monolayer sets the other's, and no further compound is considered. A method in which the monolayer is unstable against its elements has no such limits. Heights count from the bent sheet, and nearest atoms are in Å from the defect's middle, with z along the normal. Moments are Hirshfeld's. A small v is a vacancy.", "notes": ["At the charge +2, r²SCAN+rVV10 didn't hold a further hole at the defect.", "At the charge +1, HSE06 didn't hold a further hole at the defect.", "At the charge -1, HSE06 didn't hold a further electron at the defect.", "At the charge -2, r²SCAN+rVV10 didn't hold a further electron at the defect."], "host_values": {"lattice_constants_Å": {"HSE06": [3.087], "r²SCAN+rVV10": [3.109], "rev-vdW-DF2": [3.107]}, "bonds_in_HSE06_Å": {"Mo–S": [2.37]}, "band_gap_eV": {"HSE06": 2.5, "screened hybrid": 3.01, "r²SCAN+rVV10": 2.03, "rev-vdW-DF2": 1.81, "r²SCAN+rVV10 with spin–orbit coupling": 1.92}, "valence_band_from_the_vacuum_eV": {"HSE06": -6.28, "screened hybrid": -6.58, "r²SCAN+rVV10": -6.1, "rev-vdW-DF2": -6.07, "r²SCAN+rVV10 with spin–orbit coupling": -6.03}, "static_screening_length_in_r²SCAN+rVV10_Å": 41.1, "formation_energy_eV_per_formula_unit": {"HSE06": -2.88, "r²SCAN+rVV10": -2.73, "rev-vdW-DF2": -2.64}}, "formation_energy_when_neutral_eV": {"from solid Se (P3_121) and α-S": {"HSE06": 0.38, "r²SCAN+rVV10": 0.44, "rev-vdW-DF2": 0.48}, "on the two limits": "They are lower bounds, since a guest's own compounds with the host's elements may form first, which can raise them by several eV.", "Mo-rich, with Se from solid Se (P3_121)": {"HSE06": -1.06, "r²SCAN+rVV10": -0.93, "rev-vdW-DF2": -0.84}, "S-rich, with Se from solid Se (P3_121)": {"HSE06": 0.38, "r²SCAN+rVV10": 0.44, "rev-vdW-DF2": 0.48}}, "charge_with_the_Fermi_level_at_mid_gap": {"HSE06": "0", "screened hybrid": "0", "r²SCAN+rVV10": "0", "rev-vdW-DF2": "0"}, "charges_stable_within_the_gap": {"HSE06": [0], "screened hybrid": [0]}, "charge_transition_levels": [], "agreement_of_the_methods": "HSE06, r²SCAN+rVV10 and rev-vdW-DF2 agree on the sign of the formation energy from the elements, and span 0.10 eV, or 21% of the largest. HSE06, screened hybrid, r²SCAN+rVV10 and rev-vdW-DF2 agree on its charge at mid-gap.", "states": [{"charge": 0, "method": "HSE06", "net_spin_μB": 0, "structure": "One Se lies 0.18 Å outwards from a site of S, with 3 Mo at 2.50 Å.", "Bader_charges_e": ["Se -0.43"], "one_electron_levels_in_the_gap_eV": {"HSE06": [], "r²SCAN+rVV10 with spin–orbit coupling": []}, "nearest_atoms": ["Se 0.00 0.00 1.78", "Mo 0.00 -1.80 0.04", "Mo 1.56 0.90 0.04", "Mo -1.56 0.90 0.04", "S 0.00 0.00 -1.50", "S -1.55 2.69 1.59", "S 1.56 -2.69 1.59", "S 3.11 0.00 1.59", "S 1.55 2.69 1.59", "S -3.11 0.00 1.59", "S -1.56 -2.69 1.59"]}], "run_times": ["r²SCAN+rVV10 single point in our DFT code (48 atoms): 12 s on 4 vCPUs (AMD EPYC).", "r²SCAN+rVV10 rough relaxations of the search, up to eight in turn, in our DFT code, 13 runs (48 atoms): 30 to 793 s each on 4 vCPUs (AMD EPYC, AMD EPYC 9755, Intel Xeon).", "relaxations with a learned potential, and not DFT (48 atoms): 7 s on one shared H100.", "r²SCAN+rVV10 single point in our DFT code, 3 runs (108 atoms): 25 to 57 s each on 16 vCPUs (AMD EPYC, AMD EPYC 9755).", "r²SCAN+rVV10 relaxation in our DFT code, 5 runs (108 atoms): 67 to 184 s each on 16 vCPUs (AMD EPYC 9755).", "HSE06 single point in our DFT code (108 atoms): 11 s on one H200.", "HSE06 relaxation in our DFT code, 3 runs (108 atoms): 10 to 21 s each on one H100.", "HSE06 search for a lower electronic state in our DFT code (108 atoms): 37 s on one H100.", "r²SCAN+rVV10 search for a lower electronic state in our DFT code (108 atoms): 490 s on 16 vCPUs (AMD EPYC 9755).", "screened hybrid single point in our DFT code (108 atoms): 22 s on one H200.", "screened hybrid single point with a search for a lower electronic state in our DFT code (108 atoms): 31 s on one H100.", "rev-vdW-DF2 single point in our DFT code (108 atoms): 20 s on 16 vCPUs (AMD EPYC).", "rev-vdW-DF2 relaxation with a search for a lower electronic state in our DFT code (108 atoms): 94 s on 16 vCPUs (AMD EPYC 9755).", "r²SCAN+rVV10 spin–orbit single point in our DFT code (108 atoms): 13 s on one H200.", "r²SCAN+rVV10 spin–orbit single point with a search for a lower electronic state in our DFT code (108 atoms): 16 s on one H100."]}